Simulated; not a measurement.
{"property": "adsorption energy", "adsorbate": "benzotriazole", "adsorbate_name": "benzotriazole", "adsorbate_formula": "C6H5N3", "surface": "bare anatase TiO₂(101)", "series": ["Adsorption of aromatic rings on bare anatase TiO₂(101), changing the ring", "Adsorption of benzotriazole on bare oxides, changing the oxide"], "definition": "The energy of the slab with one adsorbate, less those of the relaxed clean slab and the free adsorbate, so that a negative one means binding. It has no zero-point, thermal or spin–orbit term.", "method": "Plane-wave PAW DFT, with a dipole correction and Gaussian smearing of 0.01 eV, extrapolated to none. r²SCAN+rVV10 relaxed the slabs at a cutoff of 570 eV with the Γ point. rev-vdW-DF2, RPBE-D3, HSE06-D3 and ωB97M-V are self-consistent single points on those structures, at 510 eV (570 for ωB97M-V). D3 is the dftd3 library's, with zero damping for RPBE and Becke–Johnson damping for HSE06. The free adsorbate is in a box, at Γ, relaxed from a conformer that the learned potential OrbMol chose. The DFT code's cutoffs are the middle of a smooth edge, and its single points have its search for lower electronic states. The slab's runs have no spin, and that with the adsorbate was tested for a magnetic state.", "slab": "The slab was cut from the bulk crystal, with 4 corrugated layers, of which the lowest is held. Its back is bare and relaxed. Its cell has 96 O and 48 Ti, and one adsorbate on one side, which is 0.86 per nm².", "search": "The learned potential PET-MAD with D3 and another learned potential proposed poses from 240 starts and 64 further moves. DFT took a few steps in 10 trials, and went on to relax 5. The search was for the whole molecule, and didn't look for its reactions, whose products may lie much lower. Starts were put in contact, so a barrier may lie between the gas and a structure here.", "known_errors": "Against 25 measured energies of small molecules on bare MgO, TiO₂ and ZnO, r²SCAN+rVV10 passed our check. It missed them by 0.12 eV on average (20% of their mean), always binding too strongly, and changes between like cases by 0.08 eV (23%). The other methods' errors in the energies were 9% in rev-vdW-DF2, 17% in RPBE-D3, 24% in HSE06-D3 and 19% in ωB97M-V. In 76 adsorptions of molecules on silicon and, less often, its oxide and nitride, mostly weak ones, the mean differences from our values corrected to CCSD(T) were 8% (0.05 eV) for r²SCAN+rVV10, 10% for rev-vdW-DF2, 12% for ωB97M-V, 15% for RPBE-D3 and 17% for HSE06-D3. In 70 random cases, two searches that were at least as thorough as this one differed by over 0.05 eV in five (by up to 1.2 eV, or about 50%), and in a sixth only one of them found a minimum with the molecule whole. So a lower structure is missed in a few per cent or more. In 25 cases, 1.3 to 2 times the area moved the energy by 0.02 eV on average (1%), and 0.19 at most. In 27 cases on nine crystalline faces, a slab half as thick again moved it by 0.01 eV on average (1%) and 0.08 at most, but on rutile TiO₂(110) the thickness moved it by up to 0.3 eV (12%).", "adsorption_energy_eV": {"r²SCAN+rVV10": -1.4, "rev-vdW-DF2": -1.24, "RPBE-D3": -1.18, "HSE06-D3": -1.45, "ωB97M-V": -1.38}, "agreement": "The 5 functionals agree on the sign. They span 0.27 eV, or 19% of r²SCAN+rVV10's value.", "log10_of_the_desorption_rate_per_s": {"about": "Only an estimate, which takes the binding energy for the barrier. Its prefactor of 1e16 per second is assumed, and could be off by two or three powers of ten. Each 0.1 eV of error in the energy is about another, and r²SCAN+rVV10 mostly binds too strongly, so the true rate is probably higher, and may lie outside the range. A reaction may come first.", "150 °C": {"r²SCAN+rVV10": -1, "range_over_the_functionals": [-1, 2]}, "300 °C": {"r²SCAN+rVV10": 4, "range_over_the_functionals": [3, 6]}}, "in_r²SCAN+rVV10": {"geometry": {"about": "A bond here is a distance within 0.4 Å of the sum of two covalent radii, or 0.3 Å with H.", "binding": "1 of its N is bonded to 1 Ti of the surface. It donates 1 hydrogen bond.", "bonds_to_the_surface": {"adsorbate N (which had bonds to 2 N) to surface Ti (which had bonds to 5 O)": {"ang": [2.28], "bond_index_ICOBI": [0.29]}}, "hydrogen_bonds_ang": [{"adsorbate N–H···O": 1.7}], "height_of_its_lowest_N_over_the_outermost_O_ang": 1.37, "its_most_changed_bonds_free_and_adsorbed_ang": {"N–H": [[1.005, 1.036]], "N–N": [[1.359, 1.345], [1.288, 1.294]], "C–N": [[1.376, 1.365], [1.358, 1.35]]}, "angles_free_and_adsorbed_deg": {"at its bonded N": [[108.7], [110.9]]}, "largest_move_in_the_slab_but_for_H_ang": {"Ti": 0.17}, "shortest_distance_to_its_periodic_images_ang": 6.62}, "parts_of_the_energy_eV": {"straining_the_slab": 0.27, "straining_the_adsorbate": 0.06, "joining_the_two_in_those_shapes": -1.73}, "rVV10's_term_within_the_whole_eV": -0.32, "bader_charges_e": {"net_on_the_adsorbate's_atoms": 0.05, "at_its_closest_bonds_before_and_after": {"adsorbate N (which had bonds to 2 N)": [-0.05, -0.2], "surface Ti (which had bonds to 5 O)": [2.29, 2.33]}}, "dipole_of_the_free_adsorbate_debye": 4.06, "shift_of_the_vacuum_level_on_adsorption_eV": -0.84, "other_relaxed_structures": [{"binding": "Its C is near enough to the surface's Ti for a long or partial bond. It donates 1 hydrogen bond.", "closest_bonds": ["adsorbate C (which had bonds to 2 C and 1 H) to surface Ti (which had bonds to 5 O), 3.04 Å"], "energy_from_the_same_zero_eV": -0.88}], "structure": {"about": "In Å, from the slab's nearest atom, with z along the outward normal.", "cell_ang": [[11.325, 0.0, 0.0], [0.0, 10.247, 0.0], [0.0, 0.0, 34.0]], "adsorbate": ["C 3.58 1.02 5.27", "C 2.73 -0.06 4.94", "C 1.97 -0.08 3.79", "C 2.10 1.04 2.96", "N 1.55 1.38 1.78", "N 2.04 2.57 1.39", "N 2.88 3.03 2.26", "C 2.95 2.12 3.27", "C 3.71 2.12 4.45", "H 4.16 0.97 6.18", "H 2.68 -0.90 5.62", "H 1.32 -0.91 3.55", "H 0.93 0.84 1.15", "H 4.36 2.94 4.68"], "nearest_atoms_of_the_slab": ["O 0.00 0.00 0.00", "Ti 1.87 3.49 -0.69", "O 3.78 3.02 -0.71", "Ti -0.02 1.19 -1.47", "O 1.86 1.56 -1.41", "O 1.86 5.15 0.07", "O -0.04 2.98 -0.63", "O 3.74 0.00 0.00", "Ti -0.01 -1.62 -0.88", "O 1.87 -2.11 -0.63", "Ti 3.76 1.18 -1.43"]}}, "orbital_levels_from_the_vacuum_eV": {"about": "A thin slab's edges differ from a thick crystal's, and may be those of either face. An empty level within 1.2 eV of the vacuum is left out.", "r²SCAN+rVV10": {"clean_slab_over_the_whole_zone": {"highest_filled": -7.73, "lowest_empty": -4.96}, "free_adsorbate": {"highest_filled": -6.32, "lowest_empty": -2.14}, "clean_slab_on_the_mesh": {"highest_filled": -7.85, "lowest_empty": -4.96}, "with_the_adsorbate_on_the_mesh": {"highest_filled": -6.25, "lowest_empty": -4.13, "shares_of_those_on_the_adsorbate": [0.99, 0.0]}}, "HSE06": {"clean_slab_over_the_whole_zone": {"highest_filled": -8.46, "lowest_empty": -4.55}, "free_adsorbate": {"highest_filled": -6.76, "lowest_empty": -1.8}, "clean_slab_on_the_mesh": {"highest_filled": -8.58, "lowest_empty": -4.55}, "with_the_adsorbate_on_the_mesh": {"highest_filled": -6.67, "lowest_empty": -3.73, "shares_of_those_on_the_adsorbate": [0.99, 0.0]}}}, "runs_below": "They are those on the slab with its adsorbate, and any that ran out of memory. The references' had like inputs, and are left out with their warnings. The first steps were stopped after six on purpose, which the DFT code can call a failure.", "run_times": ["relaxations with a learned potential, and not DFT (158 atoms): 49 s on one shared H100.", "search for poses with the learned potential PET-MAD-S 1.6.0 and D3 (158 atoms): 3,562 s on 16 vCPUs (AMD EPYC).", "r²SCAN+rVV10 first steps from several poses in the DFT code, 3 runs (158 atoms): 437 to 1,755 s each on 8 vCPUs (AMD EPYC, Intel Xeon).", "r²SCAN+rVV10 relaxation, 5 runs (158 atoms): 272 to 543 s each on 8 vCPUs (AMD EPYC, Intel Xeon).", "r²SCAN+rVV10 single point, 2 runs (158 atoms): 615 to 1,174 s each on 8 vCPUs (AMD EPYC, Intel Xeon).", "rev-vdW-DF2 and RPBE single points (158 atoms): 60 s on 8 vCPUs (AMD EPYC).", "HSE06 single point (158 atoms): 747 s on 8 vCPUs (AMD EPYC).", "run in the DFT code that needed more memory: 1,293 s on 8 vCPUs (AMD EPYC).", "ωB97M-V single point (158 atoms): 1,022 s on 16 vCPUs (AMD EPYC)."]}